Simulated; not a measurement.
{"formula": "CaScAu4Al2", "space_group": "R-3m", "property": "Mössbauer parameters", "of": {"nucleus": "197Au"}, "method": {"name": "r²SCAN", "program": "dft", "known_error": "Those of linear gold(I) were 11 to 38% too small, and those of square-planar gold(III) up to 1.9 mm/s off, most of all where the measured one is near zero."}, "notes": ["Spin–orbit coupling is left out, which can move the gradients at and beside Au. In our tests it moved some heavy elements' by next to nothing, and Bi's in Bi₂Se₃ by over half.", "The line was fitted to shifts from −1.47 to +2.45 mm/s, so one outside that range may be further off."], "structure": {"cell": {"a": 4.52, "c": 26.108}, "sites": [["Ca", "3a", 0, 0, 0], ["Sc", "3b", 0, 0, 0.5], ["Au", "6c", 0, 0, 0.1204], ["Au", "6c", 0, 0, 0.3951], ["Al", "6c", 0, 0, 0.241]], "relaxed_in": "r²SCAN", "starting_structure": "a calculated one from the Alexandria database"}, "values": {"sites": {"Au1": {"isomer_shift_mm_per_s": null, "quadrupole_splitting_mm_per_s": 1.38, "Vzz_1e21_V_per_m2": 13.1, "asymmetry": 0, "Vzz_axis": "along c"}, "Au2": {"isomer_shift_mm_per_s": null, "quadrupole_splitting_mm_per_s": 2.36, "Vzz_1e21_V_per_m2": 22.3, "asymmetry": 0, "Vzz_axis": "along c (towards a neighbouring Sc)"}}}, "ground_state": {"method": "r²SCAN", "program": "dft", "energy_above_hull_meV_per_atom": 84, "magnetic_order": "none"}, "notes_on_the_results": {"notes": ["The parameters are for atoms at rest. Velocities are for the γ ray of 77.3 keV. The splitting has the sign of eQVzz, for the ground level's tabulated quadrupole moment Q of +547 mb (Stone, IAEA, INDC(NDS)-0833, 2021). A site's number counts its element's sites in the structure's order.", "At Au1 the isomer shift comes out as +4.28 mm/s.", "At Au2 the isomer shift comes out as +4.81 mm/s.", "By Löwdin's projections in the DFT code, Au1's d orbitals hold 9.62 electrons, and dxy + dx²−y² − (dxz + dyz)/2 − dz² is −0.05, with z along the axis of Vzz; Au2's d orbitals hold 9.64 electrons, and dxy + dx²−y² − (dxz + dyz)/2 − dz² is −0.01, with z along the axis of Vzz. These counts move charge from anions to cations, so they compare only between sites with like neighbours, and to about 0.03 electron. A positive imbalance makes Vzz more positive, but uneven p orbitals, which aren't counted, often outweigh it.", "The isomer shift is against a source in Pt, from the density at the nucleus by a straight line that is fitted to the measured shifts of 12 sites. It misses those by nearly a fifth of their range, so the shift isn't given as a value."]}, "run_times": {"this_property": ["r²SCAN single point with electric field gradients (8 atoms, 2,916 k-points): 1.9 min on 4 vCPUs (Intel Xeon).", "r²SCAN single point with electric field gradients on a coarser k-mesh as a check (8 atoms, 1,372 k-points): 35 s on 4 vCPUs (Intel Xeon).", "r²SCAN single point (8 atoms, 722 k-points): 25 s on 4 vCPUs (Intel Xeon).", "Together these used 11 vCPU-minutes."]}}